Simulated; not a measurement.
{"formula": "Ti5NbZn2", "space_group": "I4/mmm", "property": "electric field gradients and quadrupole couplings", "method": {"name": "r²SCAN", "program": "dft", "known_error": "In our tests on 74 crystals, none a known magnet or with a U, 83 quadrupole couplings lay typically 10% from the measured ones, but small ones can be far off, and in four salts with nearly degenerate d orbitals Fe's Mössbauer splittings were mostly 1.6 to 3 times too large."}, "notes": ["The gradients are for atoms at rest. Vzz is the tensor's principal value of largest size. A coupling is the size of eQVzz/h, for the isotope's tabulated quadrupole moment Q (Stone, IAEA, INDC(NDS)-0833, 2021). A site's number counts its element's sites in the structure's order.", "The gradients are those of the magnetic state, whose order, uneven filling of the orbitals or slight distortion can give a site a gradient or an asymmetry that the structure's symmetry forbids. Where it makes a site's atoms differ, the largest is given. An NQR line leaves out the hyperfine field of that order, which would split it.", "The remaining notes are on the crystal's structure and ground state.", "r²SCAN can give a metal moments that are too large, or that the real one lacks, and can choose the wrong order."], "caution": "Some of these results are doubtful; see the notes after them.", "values": {"sites": {"Ti1": {"Vzz_1e21_V_per_m2": 2.71, "asymmetry": 0.0, "isotope": "49Ti", "quadrupole_coupling_size_MHz": 16.2, "highest_NQR_line_MHz": 3.47}, "Ti2": {"Vzz_1e21_V_per_m2": -1.19, "asymmetry": 0.56, "isotope": "49Ti", "quadrupole_coupling_size_MHz": 7.11, "highest_NQR_line_MHz": 1.47}, "Nb": {"Vzz_1e21_V_per_m2": 6.65, "asymmetry": 0.0, "Vzz_axis": "along c", "isotope": "93Nb", "quadrupole_coupling_size_MHz": 51.5, "highest_NQR_line_MHz": 8.58}, "Zn": {"Vzz_1e21_V_per_m2": -3.7, "asymmetry": 0.0, "isotope": "67Zn", "quadrupole_coupling_size_MHz": 10.9, "highest_NQR_line_MHz": 3.28}}}, "structure": {"cell": {"a": 4.593, "c": 12.506}, "sites": [["Ti", "2a", 0, 0, 0], ["Ti", "8g", 0, 0.5, 0.1268], ["Nb", "2b", 0, 0, 0.5], ["Zn", "4e", 0, 0, 0.2489]], "relaxed_in": "r²SCAN", "starting_structure": "a calculated one from the Alexandria database"}, "ground_state": {"method": "r²SCAN", "program": "dft", "energy_above_hull_meV_per_atom": 51, "magnetic_order": "ferromagnetic"}, "notes_on_the_results": {"notes": ["By Löwdin's projections, Nb's d orbitals hold 4.75 electrons, and dxy + dx²−y² − (dxz + dyz)/2 − dz² is −0.02, with z along the axis of Vzz. These counts move charge from anions to cations, so they compare only between sites with like neighbours, and to about 0.03 electron. A positive imbalance makes Vzz more positive, but uneven p orbitals, which aren't counted, often outweigh it.", "At Ti1, Ti2 and Zn, a coarser mesh of k-points may change the gradient by up to a quarter, or by 0.04 × 10²¹ V/m² where it is small."]}, "run_times": {"this_property": ["r²SCAN single point with electric field gradients, 2 runs (8 atoms, spin-polarised): 33 s (1,600 k-points) and 53 s (3,087 k-points) on 16 vCPUs (AMD EPYC).", "r²SCAN single point (8 atoms, 1,024 k-points, spin-polarised): 34 s on 16 vCPUs (AMD EPYC).", "Together these used 32 vCPU-minutes."]}}